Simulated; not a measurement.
{"formula": "Pd2GaAs", "space_group": "P2_1/c", "property": "relaxed structure and formation energy", "method": {"name": "r²SCAN", "program": "dft", "known_error": "On compounds other than oxides and halides in our tests, it missed measured formation enthalpies by 0.06 eV per atom and volumes by 1.6% on average. Its competing phases and elements may have used any of our builds. Put on one zero, their energies agreed within 0.13 meV per atom in nine of ten, but about one magnetic run in fifty ended in another state."}, "notes": ["A learned potential took the relaxation's first steps, and DFT finished it. No distortion of lower symmetry was looked for, except any that an order of spins or orbitals brings, so the crystal may be unstable against one.", "The hull is built from a list of measured and predicted phases of these elements, in the same method. Most of those were relaxed by a learned potential and then loosely by DFT, which in a few left the potential's cell as it was.", "In our tests the cohesive energies of 22 transition metals missed by 0.4 eV per atom on average, and a compound carries its elements' errors in proportion.", "The states at the Fermi level are averaged over about 0.1 eV.", "A label such as Pd1 counts that element's sites, in the structure's order.", "Our list of phases has no other structure of this formula, so none was compared."], "values": {"formation_energy_eV_per_atom": -0.493, "energy_above_hull_meV_per_atom": 42, "cohesive_energy_eV_per_atom": 3.97, "band_gap_eV": 0.0, "states_at_fermi_level_per_eV_per_atom": 0.26, "unenhanced_sommerfeld_coefficient_mJ_per_K2_per_mol_of_atoms": 0.61, "density_g_per_cm3": 9.11, "volume_Å3_per_atom": 16.28, "magnetic_order": "none", "dimensions_of_bonding": 3, "is_polar": false, "nearest_neighbours_Å": {"Pd–As": 2.49, "Pd–Ga": 2.51}, "neighbours": {"Pd1": "4 As (1 at 2.49, 2 at 2.59 and 1 at 2.69 Å), 2 Ga at 2.56 and 2.65 Å and 4 Pd (2 at 2.97, 1 at 2.99 and 1 at 3.02 Å)", "Pd2": "4 Ga at 2.51 to 2.70 Å, 2 As at 2.53 and 2.58 Å and 4 Pd (1 at 2.97, 2 at 2.99 and 1 at 3.02 Å)", "Ga": "6 Pd at 2.51 to 2.70 Å, 1 As at 2.95 Å and 1 Ga at 3.02 Å [2 more As at 3.52 to 3.58 Å]", "As": "6 Pd at 2.49 to 2.69 Å and 1 Ga at 2.95 Å"}, "lowest_mixture_of_other_formulas": [{"formula": "Pd2Ga", "space_group": "Pnma", "share_of_atoms": 0.6, "formation_energy_eV_per_atom": -0.645, "structure_is_from": "the Materials Project"}, {"formula": "PdAs2", "space_group": "Pa-3", "share_of_atoms": 0.3, "formation_energy_eV_per_atom": -0.345, "structure_is_from": "the Materials Project"}, {"formula": "GaAs", "space_group": "F-43m", "share_of_atoms": 0.1, "formation_energy_eV_per_atom": -0.454, "structure_is_from": "the Materials Project"}], "energy_above_that_mixture_meV_per_atom": 42}, "structure": {"cell": {"a": 7.223, "b": 6.247, "c": 5.773, "beta": 90.01}, "sites": [["Pd", "4e", 0.1201, 0.1946, 0.0032], ["Pd", "4e", 0.3749, 0.6888, 0.4942], ["Ga", "4e", 0.377, 0.0866, 0.3107], ["As", "4e", 0.1364, 0.5736, 0.1855]], "relaxed_in": "r²SCAN", "before_relaxation": {"source": "a calculated one from the Alexandria database", "space_group": "P2_1/c", "cell": {"a": 7.235, "b": 6.335, "c": 5.834, "beta": 90.15}, "sites": [["Pd", "4e", 0.1195, 0.1931, 0.0046], ["Pd", "4e", 0.3735, 0.6882, 0.4941], ["Ga", "4e", 0.3772, 0.0856, 0.3115], ["As", "4e", 0.1353, 0.5727, 0.185]]}}, "notes_on_the_results": {"notes": ["Through its 4 As, Pd1 shares edges with 5 Pd, and corners with 10 Pd (Pd–As–Pd 73 to 139°). Through its 2 As, Pd2 shares an edge with 1 Pd, and corners with 8 Pd (Pd–As–Pd 72 to 139°). That count leaves out Ga.", "The formation energy is relative to fcc Pd (ferromagnetic in r²SCAN, unlike the real metal; the moments lower that metal by about 10 meV per Pd atom), α-Ga and black As (not its usual form).", "The relaxed crystal is itself among the listed phases, one from Alexandria.", "No lower state came from starting with parallel spins.", "Its electrons could fill whole bands, but these overlap the next by at least 0.98 eV."]}, "run_times": {"relaxation_and_ground_state": ["The learned potential PET-MAD, first guess at the structure, which DFT may not use (16 atoms): 19 s on 4 vCPUs (AMD EPYC).", "r²SCAN single point, 2 runs (16 atoms): 36 s (36 k-points, spin-polarised) and 38 s (120 k-points, light settings) on 4 vCPUs (Intel Xeon).", "r²SCAN single point, 3 runs (16 atoms): from 18 s (120 k-points, spin-polarised, light settings) to 46 s (360 k-points) on 16 vCPUs (Intel Xeon), summing to 84 s.", "r²SCAN relaxation (16 atoms, 144 k-points, 6 steps): 41 s on 16 vCPUs (Intel Xeon).", "r²SCAN single point with band energies (16 atoms, 160 k-points, bands at 261 k-points): 60 s on 16 vCPUs (Intel Xeon).", "Together these used 56 vCPU-minutes."]}}